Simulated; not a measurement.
{"formula": "TaMnCoAl", "space_group": "F-43m", "property": "Seebeck coefficient against doping and temperature", "of": {"carriers": "electrons"}, "method": {"name": "Boltzmann equation at a constant relaxation time, on r²SCAN's bands with spin–orbit coupling", "program": "The DFT code and BoltzTraP2 26.3.1", "known_error": "In our tests on 18 doped crystals with gaps under 1 eV in r²SCAN, it missed 76 measured coefficients by 24 μV/K in the median, and nine in ten by under 100."}, "notes": ["BoltzTraP2 interpolated the bands from 116 k-points that symmetry leaves distinct, and misses further points near the edges by about 2 meV.", "In an intermetallic compound of a transition metal, HSE06 can make the gap far too wide.", "The undoped values hang on the gap, and the coefficient above all on the assumption that electrons and holes have the same relaxation time. At 300 K they hold only for a perfect crystal, since a real one's defects can outnumber so few carriers.", "Each mass is that of one parabolic band with as many electrons and the same conductivity or Seebeck coefficient. Those are of the electrons alone, and count the undoped crystal's own among them.", "While one sign of carrier conducts, the coefficient depends on how the relaxation time changes with energy, and not on its length. The second set of values has scattering in proportion to the density of states, which in doped crystals missed measurements by more, nearly always falling short, and sometimes had the wrong sign.", "Doping only moves the Fermi level in the static crystal's bands, which is crude at 10²¹ per cm³. Phonon drag and polarons are left out, and whether the crystal can be so doped or so heated isn't calculated.", "The remaining notes are on the crystal's structure and ground state.", "r²SCAN puts the magnetic metals Cr, Fe and Co too low in energy beside many of their compounds, so one that has been made can seem unstable, most of all where that element is among its competing phases.", "In an intermetallic compound, boride, carbide or silicide of a transition metal, the gap in r²SCAN can be too wide as well as too narrow."], "caution": "Some of these results are doubtful; see the notes after them.", "values": {"net_doping_per_cm3": [1e+18, 1e+19, 1e+20, 1e+21], "seebeck_coefficient_microvolt_per_K": {"300 K": [-670, -475, -291, -167], "600 K": [53, -300, -426, -248], "900 K": [23, -8, -252, -285]}, "seebeck_coefficient_with_scattering_by_density_of_states_microvolt_per_K": {"300 K": [-549, -356, -170, -55], "600 K": [288, 78, -290, -154], "900 K": [186, 175, 8, -207]}, "conductivity_over_relaxation_time_1e18_per_ohm_m_s": {"300 K": [0.018, 0.18, 1.7, 16], "600 K": [0.23, 0.26, 1.6, 15], "900 K": [2.0, 1.9, 2.4, 15]}, "undoped_seebeck_coefficient_microvolt_per_K": {"300 K": 212, "600 K": 99, "900 K": 27}, "undoped_seebeck_coefficient_with_scattering_by_density_of_states_microvolt_per_K": {"300 K": 564, "600 K": 303, "900 K": 187}, "undoped_conductivity_over_relaxation_time_1e18_per_ohm_m_s": {"300 K": 0.00093, "600 K": 0.23, "900 K": 2.0}, "undoped_carriers_of_each_sign_per_cm3": {"300 K": 1.9e+16, "600 K": 5.5e+18, "900 K": 5.7e+19}, "fermi_level_above_the_conduction_band_bottom_eV": {"300 K": [-0.13, -0.07, 0.0, 0.08], "600 K": [-0.24, -0.2, -0.1, 0.04], "900 K": [-0.26, -0.25, -0.19, -0.02]}, "conductivity_mass_in_electron_masses": {"300 K": [1.6, 1.6, 1.6, 1.8], "600 K": [1.8, 1.8, 1.8, 1.9], "900 K": [1.9, 1.9, 1.9, 1.9]}, "seebeck_mass_in_electron_masses": {"300 K": [4.0, 4.0, 4.4, 7.1], "600 K": [6.6, 6.6, 6.7, 7.2], "900 K": [6.7, 6.7, 6.7, 6.7]}, "highest_power_factor_over_relaxation_time_1e10_W_per_m_K2_s": {"300 K": 44, "600 K": 93, "900 K": 120}, "doping_at_that_power_factor_per_cm3": {"300 K": 1e+21, "600 K": 1e+21, "900 K": 1e+21}, "seebeck_coefficient_at_that_power_factor_microvolt_per_K": {"300 K": -167, "600 K": -248, "900 K": -285}, "gap_of_these_bands_eV": 0.42}, "structure": {"cell": {"a": 5.898}, "sites": [["Ta", "4a", 0, 0, 0], ["Mn", "4c", 0.25, 0.25, 0.25], ["Co", "4d", 0.75, 0.75, 0.75], ["Al", "4b", 0.5, 0.5, 0.5]], "relaxed_in": "r²SCAN", "starting_structure": "a calculated one from the Open Quantum Materials Database"}, "ground_state": {"method": "r²SCAN", "program": "dft", "energy_above_hull_meV_per_atom": 59, "magnetic_order": "none"}, "notes_on_the_results": {"notes": ["The undoped crystal's own electrons and holes change the coefficient by 10 μV/K or more up to 10¹⁹ per cm³ at 600 K and up to 10²⁰ at 900 K, and the second set's often at heavier doping and lower temperature too. Those values, of which some even have their sign reversed, hang on the gap, and on giving electrons and holes the same relaxation time. HSE06 gives these bands a gap of 1.33 eV.", "The bands have a gap of 0.42 eV, against a gap of 0.45 eV without spin–orbit coupling.", "Within 0.3 eV of their bottom, the conduction bands have minima at X (3 valleys), at Γ (one valley, shared by 2 bands, 0.10 eV higher) and at a point near k = (0.75, 0, 0) (6 valleys, 0.22 eV higher). Here k is in the reciprocal axes of the conventional cell. Valleys with a barrier of under 15 meV between them count as one.", "The highest power factor is sought among the dopings of 10¹⁷ to 10²¹ per cm³ that give the coefficient the carriers' own sign, and leave the Fermi level within 0.5 eV of the gap. At 300, 600 and 900 K it is still rising at one of those limits."]}, "run_times": {"this_property": ["r²SCAN+SOC single point with band energies, 3 runs (4 atoms, 7×7×7 k-mesh): from 10 s (bands at 35 k-points) to 19 s (bands at 95 k-points) on 4 vCPUs (Intel Xeon), summing to 39 s.", "BoltzTraP2, band interpolation and Boltzmann transport (4 atoms, 12 bands, 116 irreducible k-points): 20 s on 4 vCPUs (AMD EPYC).", "BoltzTraP2, band interpolation and search for valleys (4 atoms, 12 bands, 116 irreducible k-points): 8 s on 4 vCPUs (AMD EPYC).", "Together these used 4.5 vCPU-minutes."]}}